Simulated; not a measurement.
{"formula": "YAl3", "space_group": "P6_3/mmc", "property": "Bader charges", "method": {"name": "r²SCAN, with Bader's analysis of the density", "program": "our DFT code", "known_error": "In our tests on over 100 crystals, our DFT code's and VASP's mean charges of an element differed by 0.01 e in the median, and by about 0.3 e at most, in perchlorates, where our DFT code's match a calculation with all the electrons."}, "notes": ["Sites are numbered by element in the order of the structure's list, and are given only where an element's atoms differ by 0.05 e or more.", "A Bader charge is not an oxidation state: in a salt it's usually smaller, and in an alloy it also counts how the atoms share the space.", "Our own script averages the atoms' charges, and gives any maximum of the density on a bond between two like atoms of a non-metal or metalloid to those atoms.", "Electrons between the atoms, as in an electride, count as an atom's unless the density has a maximum there.", "The remaining notes are on the crystal's structure and ground state.", "A crystal with this formula and space group has been made, but this one began from another, predicted structure, and needn't have the same arrangement of atoms."], "values": {"mean_charges_e": {"Y": 1.32, "Al": -0.44}, "charges_of_unlike_sites_e": {"Al1": -0.4, "Al2": -0.48}, "mean_basin_volumes_Å3": {"Y": 15.9, "Al": 20.4}}, "structure": {"cell": {"a": 6.111, "c": 9.521}, "sites": [["Y", "2a", 0, 0, 0], ["Y", "2c", "1/3", "2/3", 0.25], ["Al", "6g", 0.5, 0, 0], ["Al", "6h", 0.8156, 0.6312, 0.25]], "relaxed_in": "r²SCAN", "starting_structure": "a guess, made by putting other elements into another crystal's structure, and relaxing or resizing it with learned potentials"}, "ground_state": {"method": "r²SCAN", "program": "our DFT code", "energy_above_hull_meV_per_atom": 15, "magnetic_order": "none"}, "notes_on_the_results": {"notes": ["The remaining notes are on the crystal's structure and ground state.", "The crystal lies 15 meV per atom above another structure of this formula, one from the Materials Project in space group P6_3/mmc too but with its atoms arranged differently."]}, "run_times": {"this_property": ["Our DFT code, r²SCAN single point with Bader charges (16 atoms, 384 k-points): 32 s on 4 vCPUs (Intel Xeon)."]}}